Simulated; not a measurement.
{"formula": "LaSb", "space_group": "Fm-3m", "property": "orbital make-up of the electronic states", "method": {"name": "r²SCAN+rVV10, with Löwdin's projections of the states", "program": "our DFT code", "known_error": "In our tests on 61 crystals, our DFT code and VASP agreed within 0.05 eV on a centre and 1 point on a share nine times in ten, but another choice of orbitals often changes a share by 10 to 60% of itself, and typically moves a centre by 0.1 eV, or by 0.3 for an early metal's d and 0.7 for a metal's p."}, "notes": ["Our DFT code projects the states on free atoms' orbitals, made orthogonal by Löwdin's method, and our own script averages over energy, so counts and shares are approximate.", "A shell's centre is the mean energy of the middle 80% of its filled states, over all its element's atoms, and its marks are the means around their 10% and 90% points. Its count includes its share of the bonds, so a formally empty shell has one too.", "Energies are from the Fermi level, and states are counted down to −12 eV, or −17 for La 5d, Sb 5s and Sb 5p. A shell may have gaps between its marks, so its centre is a mean and needn't be a level. Weight in a distant band can pull a mark far out, and the centre too.", "Densities of states are of both spins, and are converged to about 5%, except beside narrow peaks and in dips. Those at the Fermi level are averaged over about 0.1 eV, so beside a steep edge they take in its tail.", "The rest of the states lies in shells that aren't named, such as most elements' outer s, or in no orbital, as between the atoms. Most metals' empty p shells aren't projected on, so their neighbours' counts and shares take in part of that weight.", "The d shell of La is wide enough to take in part of the neighbours' states, so its weight in the filled states and at the Fermi level can be too high.", "The f shell of La is empty in the free atom, so its count is mixed in from other states, and its weight in the filled states and at the Fermi level depends much on the projection.", "These states are calculated without spin–orbit coupling, which would split Sb 5p."], "structure": {"cell": {"a": 6.532}, "sites": [["La", "4a", 0, 0, 0], ["Sb", "4b", 0.5, 0.5, 0.5]], "relaxed_in": "r²SCAN+rVV10", "starting_structure": "a measured one from the Crystallography Open Database"}, "values": {"filled_shells": {"La 5d": {"electrons_per_atom": 1.9, "centre_eV": null, "lower_mark_eV": null, "upper_mark_eV": -0.9}, "La 4f": {"electrons_per_atom": 0.2, "centre_eV": -1.14, "lower_mark_eV": -3.7, "upper_mark_eV": -0.4}, "Sb 5s": {"electrons_per_atom": 1.5, "centre_eV": -8.43, "lower_mark_eV": -8.7, "upper_mark_eV": -8.1}, "Sb 5p": {"electrons_per_atom": 3.8, "centre_eV": -1.62, "lower_mark_eV": -2.6, "upper_mark_eV": -0.8}}, "states_at_the_fermi_level_per_eV_per_atom": 0.072, "mean_states_per_eV_per_atom_in_ranges_from_the_fermi_level": {"−1.5 to 0 eV": 0.85, "−0.3 to 0 eV": 0.087, "0 to 0.3 eV": 0.068, "0 to 1.5 eV": 0.32}, "shares_at_the_fermi_level_percent": {"Sb 5p": 45, "La 5d": 41, "La 4f": 12, "the rest": 2}, "states_at_the_fermi_level_per_eV_per_atom_of_its_element": {"La 5d": 0.059, "La 4f": 0.018, "Sb 5s": 0.0, "Sb 5p": 0.064}}, "ground_state": {"method": "r²SCAN+rVV10", "program": "our DFT code", "energy_above_hull_meV_per_atom": 0, "magnetic_order": "none"}, "notes_on_the_results": {"notes": ["Part of La 5d lies far down, among the s bands, which pull its lower mark down to −7.0 eV, and can pull its centre too, which comes out at −2.02 eV, so neither is given as a value.", "Within 1.5 eV of the Fermi level the density of states, per eV and atom and averaged over about 0.1 eV, is highest (2.78) at the lower end of that range. Within 1.5 eV of the Fermi level it is lowest (0.051) at +0.05 eV.", "The remaining notes are on the crystal's structure and ground state.", "Spin–orbit coupling takes the ground state's density of states at the Fermi level from 0.07 to 0.10 per eV per atom."]}, "run_times": {"this_property": ["Our DFT code, r²SCAN+rVV10 single point with density of states (2 atoms, 10×10×10 k-mesh, 17×17×17 k-mesh for the density of states): 8 s on 4 vCPUs (Intel Xeon)."]}}